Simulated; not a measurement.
{"formula": "Cs2AuBr7", "space_group": "I4/mmm", "property": "band gap", "method": {"name": "HSE06, without phonons or spin–orbit coupling, but for the values that name the coupling", "program": "dft", "known_error": "In our one test on a compound with trivalent Cu, Ag or Au, the mixed-valent AgO, HSE06's gap was a few tenths of an eV narrower than the measured one, though it often overstates other metals' gaps between d levels."}, "notes": ["HSE06's band edges were sought on its k-mesh, at points where the ground state's bands lie at or near their edges, and where its own levels pointed to a narrower gap. So a place that symmetry doesn't fix is usually taken from those bands, and is only rough.", "The change that spin–orbit coupling makes to the gap is from HSE06 made self-consistent with it.", "Coordinates of k are in the reciprocal axes of the conventional cell."], "values": {"band_gap_eV": 1.89, "gap_type": "indirect", "valence_top_at": "near k = (0.61, 0.06, 0)", "conduction_bottom_at": "zone-boundary point k = (0.5, 0.5, 0)", "least_direct_gap_eV": 2.0, "least_direct_gap_at": "zone-boundary point k = (0.5, 0.5, 0)", "band_gap_with_spin_orbit_eV": 1.88, "least_direct_gap_with_spin_orbit_eV": 2.01}, "structure": {"cell": {"a": 7.983, "c": 11.236}, "sites": [["Cs", "4d", 0, 0.5, 0.25], ["Au", "2a", 0, 0, 0], ["Br", "2b", 0, 0, 0.5], ["Br", "4e", 0, 0, 0.2727], ["Br", "8h", 0.2181, 0.2181, 0]], "relaxed_in": "r²SCAN+rVV10", "starting_structure": "a calculated one from the Alexandria database"}, "ground_state": {"method": "r²SCAN+rVV10", "program": "dft", "energy_above_hull_meV_per_atom": 2, "band_gap_eV": 1.36, "band_gap_with_spin_orbit_eV": 1.27, "magnetic_order": "none"}, "notes_on_the_results": {"notes": ["In hindsight, the test on AgO probably shows no error of HSE06's."]}, "run_times": {"this_property": ["HSE06 single point with band energies, 2 runs (10 atoms): 7 s (16 k-points, bands at 1 k-point) and 24 s (75 k-points, bands at 7 k-points) on 16 vCPUs (AMD EPYC).", "HSE06+SOC single point with band energies (10 atoms, 16 k-points, bands at 1 k-point): 44 s on 16 vCPUs (AMD EPYC).", "Together these used 20 vCPU-minutes."]}}